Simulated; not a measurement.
{"formula": "Fe3C", "space_group": "Pnma", "property": "relaxed structure and ground state", "method": {"name": "PBE", "program": "dft", "in_general": "The crystal is relaxed with density functional theory in a plane-wave PAW code, using PBE, a GGA functional, with spin. DFT starts from a learned potential's guess (PET-MAD or PET-OMat) where that lies near the starting structure, and from the starting structure too where the guess goes far. A few collinear magnetic orders are tried wherever a moment survives, and the relaxation keeps the starting symmetry unless such an order lowers it. All this is at 0 K, for perfectly ordered crystals, without zero-point energy, spin–orbit coupling, a Hubbard U or long-range dispersion forces."}, "structure": {"cell": {"a": 5.021, "b": 6.726, "c": 4.479}, "sites": [["Fe", "4c", 0.0364, 0.25, 0.1639], ["Fe", "8d", 0.1764, 0.0684, 0.669], ["C", "4c", 0.3767, 0.25, 0.9376]], "relaxed_in": "PBE", "starting_structure": "a measured one from the Crystallography Open Database", "before_relaxation": {"space_group": "Pnma", "cell": {"a": 5.092, "b": 6.741, "c": 4.527}, "sites": [["Fe", "4c", 0.0388, 0.25, 0.1578], ["Fe", "8d", 0.1834, 0.0689, 0.6656], ["C", "4c", 0.3764, 0.25, 0.9426]]}}, "values": {"volume_Å3_per_atom": 9.45, "density_g_per_cm3": 7.88, "formation_energy_eV_per_atom": 0.049, "band_gap_eV": 0.0, "magnetic_order": "ferromagnetic", "net_spin_moment_μB_per_formula_unit": 5.52, "largest_atomic_spin_moment_μB": 1.86}, "measured": ["Measured at an unlisted temperature: a = 5.092 Å, b = 6.741 Å and c = 4.527 Å (Fruchart et al., Journal of Solid State Chemistry, 1984; COD 1008725). The relaxed volume is 2.7% smaller. In the measured cell, the relaxed fractional coordinates put every atom within 0.04 Å of its measured place."], "notes_on_the_results": {"notes": ["Relaxed Fe₃C: space group Pnma, 16 atoms in the primitive cell, 9.45 Å³ per atom, 7.88 g/cm³", "Neighbours: Fe1 has 2 C at 1.96 and 1.99 Å (145° apart) and 12 Fe at 2.51 to 2.67 Å. Fe2 has 3 C (1 at 1.99, 1 at 2.00 and 1 at 2.39 Å, the nearest two 99° apart) and 11 Fe at 2.44 to 2.67 Å. C has 8 Fe (6 at 1.96 to 2.00 and 2 at 2.39 Å).", "Formation energy: 0.049 eV per atom, from ferromagnetic bcc Fe (space group Im-3m) and graphite (space group P6_3/mmc).", "Magnetism: ferromagnetic, with a net moment of 5.52 μB per formula unit (μ₀M = 1.701 T). The moments within atomic spheres, whose radii are about 0.4 of each atom's shortest bond and so grow with it, are Fe1 1.86, Fe2 1.79, C −0.13 μB.", "This is the lowest state found from 16 collinear starts. On the structure relaxed from parallel spins, rougher runs with fewer k-points give the states these energies in meV per Fe, by the share of pairs that are opposed: parallel, 0; none of Fe2–Fe2 at 2.44 Å, all at 2.51 Å, none of Fe1–Fe2 at 2.51 Å and all of Fe2–Fe2 at 2.53 Å, +86; none of Fe2–Fe2 at 2.44 Å, all at 2.51 Å, all of Fe1–Fe2 at 2.51 Å and all of Fe2–Fe2 at 2.53 Å (1.4 μB on Fe), +87; all of Fe2–Fe2 at 2.44 Å, half at 2.51 Å, all of Fe1–Fe2 at 2.51 Å and half of Fe2–Fe2 at 2.53 Å (1.0 to 1.5 μB on Fe), +105. With each relaxed and with the full k-points, the best other state lies 69 meV per Fe higher. The list leaves out further states, from +92 up.", "Band gap (PBE): none, so it is a metal. The density of states at the Fermi level, averaged over about 0.1 eV, is 0.72 per eV per atom. Its spin polarisation is 15%, in favour of the minority spin."]}, "run_times": {"this_calculation": ["PBE single point, 12 runs (16 atoms): from 13 s (240 k-points, light settings) to 2.7 min (200 k-points, spin-polarised, light settings) on 4 vCPUs, summing to 17 min.", "PBE single point, 8 runs (spin-polarised): from 11 s (16 atoms, 200 k-points, light settings) to 3.3 min (16 atoms, 240 k-points, light settings) on 16 vCPUs, summing to 7.3 min.", "PBE relaxation, 3 runs (16 atoms, 240 k-points, spin-polarised): from 84 s (7 steps) to 4.5 min (8 steps) on 16 vCPUs, summing to 8.0 min.", "PBE single point with band energies (16 atoms, 560 k-points, bands at 256 k-points, spin-polarised): 62 s on 16 vCPUs (Intel Xeon).", "Together these used 5.5 vCPU-hours."]}}